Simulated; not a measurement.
{"formula": "CaCo3Rh3As4", "space_group": "P-6m2", "property": "plasma frequency and Fermi velocity", "method": {"name": "r²SCAN", "program": "The DFT code and BoltzTraP2 26.3.1", "known_error": "In our tests on 28 metals, its plasma frequencies missed the measured ones by 13% in the median and were mostly too high, most of all in the magnets Fe and FeSn, at 1.7 and 2.6 times the measured."}, "notes": ["BoltzTraP2 interpolated the bands from 1412 irreducible k-points. The sums over the Fermi surface are at 300 K, without spin–orbit coupling, averaged over magnetic domains. The plasma frequency is Drude's, unscreened. All electrons are taken to have one mean free path λ, which isn't calculated. Correlations that make electrons heavier are left out.", "These are the figures of the magnetic order that is given, and can change much with that order.", "The remaining notes are on the crystal's structure and ground state.", "r²SCAN puts the magnetic metals Cr, Fe and Co too low in energy beside many of their compounds, so one that has been made can seem unstable, most of all where that element is among its competing phases.", "r²SCAN can give a metal moments that are too large, or that the real one lacks, and can choose the wrong order."], "caution": "The crystal's structure or ground state is in some doubt; see the notes after the results.", "values": {"plasma_frequency_eV": 1.35, "rms_fermi_velocity_1e5_m_per_s": 1.45, "resistivity_times_mean_free_path_1e-16_ohm_m2": 42.5, "lowest_plasma_frequency_eV": 1.23, "highest_plasma_frequency_eV": 1.56, "resistivity_times_mean_free_path_along_best_axis_1e-16_ohm_m2": 34.3, "resistivity_times_mean_free_path_along_worst_axis_1e-16_ohm_m2": 48.2}, "structure": {"cell": {"a": 7.167, "c": 3.648}, "sites": [["Ca", "1a", 0, 0, 0], ["Co", "3j", 0.5396, 0.4604, 0], ["Rh", "3k", 0.2009, 0.7991, 0.5], ["As", "1c", "1/3", "2/3", 0], ["As", "3k", 0.8088, 0.1912, 0.5]], "relaxed_in": "r²SCAN", "starting_structure": "a calculated one from the Open Quantum Materials Database"}, "ground_state": {"method": "r²SCAN", "program": "dft", "energy_above_hull_meV_per_atom": 83, "magnetic_order": "antiferromagnetic"}, "notes_on_the_results": {"notes": ["The plasma frequency is 1.23 eV in the ab plane and 1.56 along c, with a root mean square of 1.35. On their own k-mesh, these sums have 0.49 states per eV and atom at the Fermi level.", "The resistivity times λ is 48.2 × 10⁻¹⁶ Ω m² in the ab plane and 34.3 along c, with a harmonic mean of 42.5.", "The remaining notes are on the crystal's structure and ground state.", "In its magnetic order, a distortion strains the crystal by up to 0.2% and shifts atoms by up to 0.03 Å, which is averaged out in the structure that is given."]}, "run_times": {"this_property": ["r²SCAN single point with band energies, 11 runs (22 atoms, 384 k-points, spin-polarised): from 2.3 min (bands at 72 k-points) to 11 min (bands at 320 k-points) on 16 vCPUs, summing to 54 min.", "BoltzTraP2, band interpolation and Boltzmann transport, 4 runs (22 atoms, 14 bands): from 4 s (72 irreducible k-points) to 13 s (1,412 irreducible k-points) on 4 vCPUs (AMD EPYC), summing to 26 s.", "Together these used 14 vCPU-hours."]}}